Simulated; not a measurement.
{"formula": "CdSe", "space_group": "F-43m", "property": "the elastic constants, and the bulk, shear and Young's moduli", "method": {"name": "small strains, starting from the crystal as relaxed in rVV10", "program": "VASP 6.6.1", "run_in": "rVV10", "as_run": ["VASP strained the relaxed crystal, in rVV10."], "in_general": "The cell is strained slightly along each independent direction, its atoms are relaxed, and the elastic constants are read from the stresses, in the ground state's own method and magnetic order. The moduli are Hill's means for a dense polycrystal at 0 K. They say how a perfect crystal gives at first, and nothing of when it yields or breaks. Our DFT code, VASP or ABINIT gives the forces and stresses, and our own scripts fit the constants to them. Outside our DFT code they also relax the atoms, and they correct VASP's stress for its cutoff."}, "notes": ["VASP strained the relaxed crystal, in rVV10."], "values": {"bulk_modulus_in_GPa": 46, "shear_modulus_in_GPa": 13, "Young's_modulus_in_GPa": 36}, "structure": {"cell": {"a": 6.214}, "sites": [["Cd", "4a", 0, 0, 0], ["Se", "4c", 0.25, 0.25, 0.25]], "relaxed_in": "rVV10", "starting_structure": "a calculated one from the Materials Project"}, "notes_on_the_results": {"notes": ["Elastic constants in GPa (atoms relaxed under strains of about 1%): C₁₁ = 55.9, C₁₂ = 41.4, C₄₄ = 19.5.", "A polycrystal, by Hill's mean: bulk modulus 46.2 GPa, shear modulus 13.1 GPa, Young's modulus 36.0 GPa, Poisson's ratio 0.37."]}, "run_times": {"this_calculation": ["The learned potential PET-OMat, finite-difference Hessian to precondition DFT's relaxation, 2 runs (2 atoms): 9 s each on 4 vCPUs (Intel Xeon).", "VASP, rVV10 relaxation in a fixed cell for the elastic constants, 2 runs (2 atoms, 19×19×19 k-mesh, 3 steps): 2.5 to 3.8 min each on 16 vCPUs (AMD EPYC).", "Together these used 1.7 vCPU-hours."]}}